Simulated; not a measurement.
{"formula": "Sr2CoRhO6", "space_group": "C2/m", "property": "magnetocrystalline anisotropy and orbital moments", "method": {"name": "r²SCAN with spin–orbit coupling, by second variation with a local stand-in for r²SCAN's exchange–correlation kernel in the spins' response", "program": "dft", "known_error": "On 20 ferromagnetic metals in our tests, given their measured structures and orders, it had the measured easy direction for 15 and the anisotropy constant within a factor of two for 10, but another order can reverse its sign."}, "notes": ["These values belong to the calculated collinear order, which may well not be the real one, and another order would have others.", "The finest k-mesh has 2,744 points, with 76 empty bands and a smearing of 0.1 eV.", "An element's sites are numbered as they come in the structure.", "The remaining notes are on the crystal's structure and ground state.", "r²SCAN+U can choose the wrong magnetic order, or give one to a crystal that really has none."], "caution": "The crystal's structure or ground state is in some doubt; see the notes after the results.", "values": {"anisotropy_constant_MJ_per_m3": null}, "structure": {"cell": {"a": 7.637, "b": 7.976, "c": 5.455, "beta": 134.11}, "sites": [["Sr", "4g", 0, 0.249, 0], ["Co", "2c", 0, 0, 0.5], ["Rh", "2d", 0, 0.5, 0.5], ["O", "4h", 0, 0.256, 0.5], ["O", "4i", 0.2112, 0, 0.4324], ["O", "4i", 0.2894, 0, 0.0105]], "relaxed_in": "r²SCAN+U (U = 2.3 eV on Co)", "starting_structure": "a calculated one from the Alexandria database"}, "ground_state": {"method": "r²SCAN+U", "program": "dft", "energy_above_hull_meV_per_atom": 0, "magnetic_order": "ferromagnetic", "kind_of_order_is_decided_in_this_method": false}, "notes_on_the_results": {"notes": ["None of the figures below is given as a value, since it is an oxide or a halide that comes out as a metal, which is often false and then spoils the anisotropy.", "Spin–orbit coupling is added to the collinear state by second variation. In r²SCAN the spin moments within atomic spheres are Co 2.83, Rh 1.05, O3 0.26, O1 0.24, O2 0.28 μB. This calculation leaves out the U, so its moments and gap differ from the ground state's. The net spin moment gives μ₀M = 0.59 T. The magnetic atoms are taken to be those of Co and Rh.", "The easiest direction comes out as [1 0 0.12]. Spins along [0.20 1 0.43] cost 1.17 meV per magnetic atom more, and along [0.46 −0.10 1], the hardest, 1.20. The barrier between the first two is K = 3.15 MJ/m³, to within about 0.26 from the k-points and their smearing.", "Orbital moments within atomic spheres, in second variation, with the spins along [1 0 0.12] and then along [0.20 1 0.43], and positive where parallel to the atom's spin: Co 0.081 and 0.070; Rh 0.060 and 0.052; O3 0.006 and 0.005; O1 0.006 and 0.005; O2 0.004 and 0.005 μB.", "The remaining notes are on the crystal's structure and ground state.", "The crystal's relaxation began in space group P-1 with 10 atoms in the primitive cell, and ended within 0.03 Å of the higher symmetry of space group C2/m.", "The crystal comes out as a metal with its U, which suits insulators: a U favours moments, and an order of charges or orbitals that would open a gap can be missed.", "The ground state leaves out spin–orbit coupling, which is strong on Rh, and can change or remove the moments, and with them the order and any gap."]}, "run_times": {"this_property": ["r²SCAN single point with force-theorem magnetic anisotropy, 2 runs (10 atoms, 7×7×7 k-mesh, spin-polarised): 88 s and 4.5 min (14×14×14 k-mesh for the non-self-consistent bands) on 16 vCPUs (AMD EPYC).", "pymatgen, Ewald sums of magnetic dipoles: 1 s on 4 vCPUs (AMD EPYC).", "Together these used 96 vCPU-minutes."]}}